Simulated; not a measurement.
{"material": "amorphous B₀.₈P₀.₂O₁.₇ on monolayer WS₂", "family": "amorphous insulators on monolayer channels", "design": {"channel": "WS2", "host": "B", "guest": "P", "share": 0.2, "nitrogen": 0}, "what": "one periodic stack of amorphous B₀.₈P₀.₂O₁.₇ and monolayer WS₂, with two interfaces", "formula": "W12B40H8O89P10S24", "method": "A stack is periodic, with one perfect trigonal prismatic sheet of 12 formula units between the two faces of a film of the insulator. The film was melted and quenched alone by the learned potential PET-MAD, with every mass set to 25 u, and four hydrogens on each face, which extra anions balance (two H₂O in an oxide). Restraints kept it within 21 Å, the anions apart, and each hydrogen on an anion near its face. That potential, with D3's dispersion, laid the sheet on the film and set the stack's height. Then r²SCAN+rVV10 relaxed its atoms for up to about eight steps at Γ, and r²SCAN at one other k-point lined up the sheet and the film's middle by the potentials at their atoms. The insulator's edges are medians over 6 cells of the glass alone, which PET-MAD quenched and r²SCAN relaxed. They are from PBE0 with 1/ε∞ of exact exchange, in one snapshot of PET-MAD's zero-point and 300 K vibrations. The sheet is cut from the 2H crystal, as r²SCAN+rVV10 relaxes that. Its edges are the free sheet's in HSE06, each moved as spin–orbit coupling moves r²SCAN's. The code is our DFT code, but for the crystal, the spin–orbit shifts and the glass's ε∞, which are VASP's.", "check_against_measurements": {"summary": "This method failed its check, against 20 barriers for holes by photoemission on MoS₂ and WS₂ of one or more layers. A change of insulator was 1.31 eV off (root mean square), where 0.5 was allowed and predicting no change gives 1.28. The values were 1.0 eV off, and the worst, one each of TiO₂ and ZnO, 2.5 eV. Three changes of channel on silica were 0.95 eV off, against 0.57. Six conduction edges by internal photoemission were from 0.4 eV too low to 1.4 eV too high. These figures are from before hydrogen was tethered to the anions in the melt. The channel's gap, which the barrier for electrons subtracts, is unchecked, as are the density, the permittivity and the bonds.", "properties": {}}, "caveats": ["The barriers rest on the dipoles of the film's faces, which the potential and the assumed amount of hydrogen set, and the standard errors leave that out. The potential feels no long-range field, and nothing keeps a film unpolarised. So a stack's barriers are for the film's middle, between faces whose own can differ by 2 eV. An insulator that is grown on a sheet may meet it quite differently, and its screening of the sheet's gap isn't included.", "A stack has a gap if r²SCAN gives it over 0.3 eV at its one k-point. The others are averaged in, and the mean is unsound if they are the majority.", "By our own rule, a cell is partly crystallised if its cations' strongest Bragg peak is over half a perfect crystal's. Glassy ones have 0.15 to 0.4 of it, and some lie between.", "The hybrid's gaps of these glasses can miss those of real films by about 2 eV either way. Silica's is 9.9 eV against a measured 8.9 (Afanas'ev and Stesmans, 2000).", "The quick quench leaves defects in some films, such as molecules of water, or silicon with under four anions."], "this_stack": {"electron_barrier_ev": 2.998, "hole_barrier_ev": 4.91, "r2scan_gap_at_one_k_point_ev": 2.488}, "mean_of_all_stacks": {"electron_barrier_ev": 3.756, "hole_barrier_ev": 4.152, "percent_with_a_gap": 62.5}, "partly_crystallised": false, "strongest_bragg_peak_of_the_cations": 0.181, "closest_pair_across_without_hydrogen": {"atoms": "S–O", "angstrom": 3.12}, "hydrogens_on_no_anion": 0, "oxygens_with_two_or_more_hydrogens": 0, "quench_ps": 15.0, "structure_from_learned_potential": {"lattice_angstrom": [[10.97, 0.0, 0.0], [-5.485, 9.5, 0.0], [0.0, 0.0, 26.84]], "sites_fractional": [["W", 0.1637, 0.656, 0.0648], ["S", 0.8306, 0.3214, 0.0063], ["S", 0.8303, 0.3226, 0.1229], ["W", 0.3304, 0.9885, 0.0649], ["S", 0.9974, 0.6554, 0.006], ["S", 0.9966, 0.6562, 0.1226], ["W", 0.1641, 0.1554, 0.0649], ["S", 0.8301, 0.8228, 0.0059], ["S", 0.8303, 0.8223, 0.1217], ["W", 0.3306, 0.4885, 0.0651], ["S", 0.9976, 0.1567, 0.0068], ["S", 0.9964, 0.1551, 0.1229], ["W", 0.4968, 0.8223, 0.0646], ["S", 0.1642, 0.4887, 0.007], ["S", 0.1638, 0.4893, 0.123], ["W", 0.4978, 0.3216, 0.0653], ["S", 0.1641, 0.9896, 0.0063], ["S", 0.1626, 0.9881, 0.1229], ["W", 0.6633, 0.6549, 0.0642], ["S", 0.3319, 0.3219, 0.0076], ["S", 0.3304, 0.322, 0.1234], ["W", 0.8299, 0.9892, 0.0643], ["S", 0.4959, 0.6548, 0.0066], ["S", 0.4976, 0.6563, 0.1229], ["W", 0.6634, 0.1555, 0.0648], ["S", 0.3305, 0.8221, 0.0066], ["S", 0.3308, 0.8223, 0.1232], ["W", 0.8302, 0.4886, 0.0645], ["S", 0.4968, 0.155, 0.0066], ["S", 0.497, 0.1547, 0.1234], ["W", 0.9973, 0.822, 0.0641], ["S", 0.6631, 0.4878, 0.0063], ["S", 0.6647, 0.49, 0.1229], ["W", 0.9969, 0.3225, 0.0649], ["S", 0.6633, 0.9889, 0.0065], ["S", 0.6636, 0.9886, 0.1227], ["O", 0.0261, 0.8774, 0.5457], ["O", 0.9433, 0.3085, 0.4026], ["B", 0.2018, 0.6241, 0.8601], ["B", 0.6469, 0.7223, 0.7471], ["O", 0.7213, 0.2133, 0.7348], ["B", 0.9943, 0.8388, 0.2659], ["O", 0.1511, 0.5762, 0.605], ["O", 0.349, 0.6182, 0.7037], ["O", 0.6731, 0.6275, 0.4194], ["O", 0.6813, 0.8766, 0.6528], ["B", 0.6099, 0.0244, 0.5771], ["B", 0.2474, 0.4785, 0.7029], ["B", 0.1158, 0.2437, 0.889], ["O", 0.4914, 0.1599, 0.7139], ["B", 0.448, 0.9138, 0.2663], ["P", 0.6224, 0.4743, 0.7262], ["O", 0.7062, 0.0835, 0.6124], ["O", 0.6276, 0.6187, 0.7141], ["O", 0.2081, 0.1065, 0.7912], ["O", 0.3789, 0.7753, 0.5183], ["O", 0.3483, 0.3179, 0.4055], ["P", 0.1045, 0.234, 0.3161], ["O", 0.8797, 0.7643, 0.2334], ["O", 0.2353, 0.9077, 0.3509], ["O", 0.7681, 0.9164, 0.2285], ["B", 0.8788, 0.1675, 0.3797], ["O", 0.6169, 0.036, 0.4422], ["B", 0.3939, 0.1149, 0.4654], ["O", 0.3283, 0.032, 0.4247], ["O", 0.4828, 0.0993, 0.4967], ["O", 0.5671, 0.0161, 0.2444], ["O", 0.5258, 0.5097, 0.5693], ["B", 0.2693, 0.046, 0.8175], ["B", 0.3486, 0.9841, 0.3808], ["B", 0.9685, 0.8289, 0.7039], ["O", 0.0758, 0.5314, 0.8422], ["O", 0.0576, 0.0967, 0.8952], ["O", 0.654, 0.0496, 0.5276], ["B", 0.8597, 0.877, 0.2445], ["O", 0.1762, 0.158, 0.344], ["O", 0.5139, 0.9374, 0.8292], ["O", 0.7267, 0.7122, 0.6013], ["O", 0.9197, 0.4667, 0.4645], ["B", 0.6231, 0.6534, 0.5595], ["O", 0.2444, 0.8643, 0.5548], ["P", 0.779, 0.7029, 0.4645], ["O", 0.3351, 0.9362, 0.2689], ["O", 0.1707, 0.2631, 0.463], ["O", 0.6266, 0.2555, 0.4061], ["O", 0.6261, 0.4485, 0.7792], ["O", 0.5633, 0.7407, 0.5499], ["O", 0.225, 0.3459, 0.912], ["O", 0.3426, 0.7723, 0.7631], ["O", 0.1563, 0.5026, 0.4432], ["P", 0.7931, 0.8541, 0.628], ["B", 0.9733, 0.0963, 0.8552], ["O", 0.946, 0.6965, 0.7096], ["B", 0.5951, 0.1247, 0.7118], ["O", 0.4814, 0.0163, 0.3642], ["B", 0.0774, 0.2722, 0.742], ["B", 0.4387, 0.6976, 0.421], ["O", 0.7683, 0.793, 0.7741], ["O", 0.3337, 0.2999, 0.5965], ["B", 0.3902, 0.4369, 0.5829], ["B", 0.8263, 0.9342, 0.4148], ["O", 0.0441, 0.717, 0.6107], ["B", 0.7768, 0.872, 0.8148], ["O", 0.8781, 0.9734, 0.5902], ["O", 0.6566, 0.6329, 0.3229], ["P", 0.6093, 0.9174, 0.8753], ["O", 0.4954, 0.6745, 0.3783], ["O", 0.0192, 0.6476, 0.5243], ["B", 0.1148, 0.0608, 0.7515], ["O", 0.8955, 0.0742, 0.4131], ["B", 0.4796, 0.7365, 0.5131], ["B", 0.9906, 0.6247, 0.4716], ["O", 0.1165, 0.0892, 0.6157], ["P", 0.0808, 0.7826, 0.5566], ["O", 0.3272, 0.9748, 0.7916], ["O", 0.5738, 0.0066, 0.6881], ["O", 0.052, 0.1417, 0.5372], ["B", 0.2138, 0.4971, 0.6143], ["O", 0.2801, 0.0489, 0.8673], ["O", 0.027, 0.2421, 0.8506], ["B", 0.3658, 0.8563, 0.5544], ["O", 0.9746, 0.9562, 0.2762], ["O", 0.7269, 0.0573, 0.8878], ["P", 0.9979, 0.3898, 0.4512], ["O", 0.4952, 0.6954, 0.4655], ["O", 0.963, 0.5221, 0.6633], ["P", 0.3622, 0.8634, 0.8094], ["O", 0.7374, 0.1211, 0.3627], ["O", 0.9552, 0.1852, 0.3304], ["O", 0.4251, 0.7867, 0.2832], ["B", 0.2009, 0.6462, 0.4341], ["O", 0.5034, 0.8227, 0.9124], ["B", 0.0542, 0.6016, 0.627], ["O", 0.55, 0.7638, 0.7536], ["O", 0.4862, 0.3703, 0.696], ["B", 0.417, 0.7167, 0.7387], ["B", 0.2538, 0.1857, 0.6251], ["O", 0.1164, 0.6978, 0.4423], ["B", 0.8346, 0.1978, 0.7225], ["O", 0.9884, 0.2913, 0.4945], ["B", 0.5832, 0.0628, 0.4894], ["O", 0.3501, 0.2058, 0.4811], ["O", 0.8967, 0.859, 0.668], ["O", 0.0914, 0.81, 0.2807], ["O", 0.2076, 0.396, 0.744], ["O", 0.3309, 0.7228, 0.4138], ["B", 0.0207, 0.0606, 0.5792], ["O", 0.4678, 0.9385, 0.5867], ["O", 0.749, 0.855, 0.3744], ["O", 0.1882, 0.4218, 0.6579], ["O", 0.2222, 0.3773, 0.3406], ["O", 0.3039, 0.4975, 0.5797], ["B", 0.2651, 0.2922, 0.3667], ["O", 0.068, 0.1451, 0.7344], ["P", 0.6441, 0.6906, 0.37], ["B", 0.0706, 0.2256, 0.4994], ["O", 0.7106, 0.6517, 0.5137], ["B", 0.4317, 0.2252, 0.691], ["O", 0.8342, 0.8644, 0.457], ["O", 0.8253, 0.1051, 0.6879], ["O", 0.0672, 0.9281, 0.734], ["O", 0.7416, 0.4745, 0.6926], ["O", 0.6619, 0.8264, 0.8454], ["O", 0.2522, 0.7686, 0.8478], ["P", 0.6193, 0.1221, 0.394], ["O", 0.9613, 0.2849, 0.7456], ["B", 0.8829, 0.567, 0.6886], ["O", 0.9006, 0.9916, 0.823], ["B", 0.2256, 0.8859, 0.3008], ["O", 0.287, 0.5971, 0.8886], ["O", 0.8961, 0.6731, 0.4536], ["O", 0.1217, 0.2466, 0.2589], ["B", 0.289, 0.2588, 0.4518], ["B", 0.696, 0.0229, 0.6612], ["O", 0.3094, 0.1522, 0.6651], ["H", 0.6444, 0.9979, 0.2449], ["H", 0.0516, 0.1617, 0.2421], ["H", 0.7149, 0.8643, 0.1996], ["H", 0.5046, 0.7722, 0.2832], ["H", 0.3779, 0.6857, 0.8992], ["H", 0.2198, 0.0776, 0.8838], ["H", 0.045, 0.432, 0.8448], ["H", 0.2525, 0.4442, 0.9026]]}, "structure_after_r2scan": {"lattice_angstrom": [[10.97, 0.0, 0.0], [-5.485, 9.5, 0.0], [0.0, 0.0, 26.84]], "sites_fractional": [["W", 0.1705, 0.6423, 0.0736], ["S", 0.8374, 0.309, 0.0152], ["S", 0.8367, 0.3091, 0.1322], ["W", 0.3371, 0.9757, 0.0735], ["S", 0.0039, 0.6417, 0.0149], ["S", 0.004, 0.6428, 0.1319], ["W", 0.1707, 0.1425, 0.0737], ["S", 0.8371, 0.8091, 0.0144], ["S", 0.8376, 0.8091, 0.1306], ["W", 0.337, 0.4754, 0.0738], ["S", 0.0044, 0.1433, 0.0153], ["S", 0.0033, 0.1415, 0.1323], ["W", 0.5038, 0.8093, 0.0731], ["S", 0.1701, 0.4751, 0.0155], ["S", 0.1706, 0.4759, 0.1324], ["W", 0.5037, 0.3088, 0.0738], ["S", 0.1709, 0.9765, 0.0149], ["S", 0.1699, 0.9749, 0.132], ["W", 0.6702, 0.642, 0.073], ["S", 0.3376, 0.3091, 0.0154], ["S", 0.3371, 0.3088, 0.1324], ["W", 0.8372, 0.9761, 0.073], ["S", 0.5028, 0.6416, 0.0149], ["S", 0.5049, 0.6436, 0.1318], ["W", 0.6703, 0.1426, 0.0736], ["S", 0.3367, 0.8088, 0.0149], ["S", 0.3376, 0.8092, 0.1319], ["W", 0.8372, 0.4758, 0.0736], ["S", 0.5037, 0.1424, 0.0151], ["S", 0.5034, 0.1419, 0.1322], ["W", 0.0042, 0.8088, 0.073], ["S", 0.6701, 0.4748, 0.015], ["S", 0.6706, 0.4764, 0.132], ["W", 0.0037, 0.3091, 0.074], ["S", 0.6707, 0.9768, 0.0149], ["S", 0.6706, 0.9757, 0.1314], ["O", 0.0153, 0.8863, 0.5412], ["O", 0.9599, 0.3204, 0.4027], ["B", 0.2217, 0.6214, 0.8626], ["B", 0.6333, 0.7256, 0.7398], ["O", 0.724, 0.2239, 0.7266], ["B", 0.001, 0.8365, 0.2633], ["O", 0.1502, 0.5948, 0.6005], ["O", 0.3261, 0.6445, 0.7018], ["O", 0.6633, 0.6349, 0.4167], ["O", 0.6812, 0.8794, 0.6492], ["B", 0.6069, 0.0287, 0.5742], ["B", 0.24, 0.5012, 0.7001], ["B", 0.072, 0.2188, 0.8883], ["O", 0.4875, 0.1585, 0.7093], ["B", 0.4739, 0.9299, 0.2636], ["P", 0.6143, 0.4795, 0.7198], ["O", 0.7039, 0.084, 0.6093], ["O", 0.6048, 0.6167, 0.7079], ["O", 0.1942, 0.1014, 0.7953], ["O", 0.3714, 0.7812, 0.5183], ["O", 0.3625, 0.3406, 0.404], ["P", 0.1164, 0.2377, 0.3145], ["O", 0.8725, 0.733, 0.2441], ["O", 0.2509, 0.9231, 0.3438], ["O", 0.7278, 0.8524, 0.2378], ["B", 0.8925, 0.1801, 0.3786], ["O", 0.6249, 0.0421, 0.4385], ["B", 0.4016, 0.1228, 0.4601], ["O", 0.3371, 0.045, 0.4184], ["O", 0.4836, 0.098, 0.4919], ["O", 0.599, 0.0333, 0.2459], ["O", 0.5161, 0.5121, 0.5667], ["B", 0.2338, 0.0301, 0.8263], ["B", 0.3616, 0.998, 0.3747], ["B", 0.9606, 0.8345, 0.7046], ["O", 0.1044, 0.5336, 0.8385], ["O", 0.9919, 0.0734, 0.8937], ["O", 0.6513, 0.0463, 0.5245], ["B", 0.8395, 0.8393, 0.25], ["O", 0.1836, 0.1665, 0.348], ["O", 0.5283, 0.9509, 0.8301], ["O", 0.7206, 0.7111, 0.5991], ["O", 0.9234, 0.4692, 0.4662], ["B", 0.6149, 0.6562, 0.5586], ["O", 0.2382, 0.8798, 0.5483], ["P", 0.7711, 0.7042, 0.4614], ["O", 0.3636, 0.9563, 0.2641], ["O", 0.1889, 0.2836, 0.4634], ["O", 0.6364, 0.2654, 0.4055], ["O", 0.6234, 0.4561, 0.7725], ["O", 0.5562, 0.7451, 0.5499], ["O", 0.1924, 0.3046, 0.9121], ["O", 0.3499, 0.8071, 0.7632], ["O", 0.1636, 0.5187, 0.4448], ["P", 0.7935, 0.8567, 0.6246], ["B", 0.9012, 0.0903, 0.8564], ["O", 0.9417, 0.703, 0.7103], ["B", 0.595, 0.1284, 0.7069], ["O", 0.4963, 0.0309, 0.36], ["B", 0.0834, 0.2875, 0.7392], ["B", 0.4363, 0.7144, 0.4207], ["O", 0.7601, 0.7986, 0.7633], ["O", 0.3148, 0.303, 0.5914], ["B", 0.3787, 0.441, 0.5793], ["B", 0.8299, 0.9417, 0.4125], ["O", 0.0452, 0.737, 0.6083], ["B", 0.7727, 0.8803, 0.8041], ["O", 0.8819, 0.9714, 0.5867], ["O", 0.6444, 0.6418, 0.3213], ["P", 0.6216, 0.9145, 0.8705], ["O", 0.4903, 0.6911, 0.3776], ["O", 0.0075, 0.6595, 0.5229], ["B", 0.1085, 0.0681, 0.7542], ["O", 0.905, 0.0821, 0.4111], ["B", 0.474, 0.744, 0.513], ["B", 0.9821, 0.6264, 0.47], ["O", 0.1277, 0.0673, 0.6022], ["P", 0.0769, 0.7948, 0.5539], ["O", 0.3325, 0.9923, 0.8075], ["O", 0.5741, 0.007, 0.6855], ["O", 0.0441, 0.1185, 0.5262], ["B", 0.2103, 0.5126, 0.6105], ["O", 0.1948, 0.9976, 0.8737], ["O", 0.9952, 0.2445, 0.8526], ["B", 0.3605, 0.8698, 0.5513], ["O", 0.9679, 0.9465, 0.2706], ["O", 0.757, 0.0547, 0.8772], ["P", 0.0077, 0.3983, 0.4523], ["O", 0.493, 0.7091, 0.4649], ["O", 0.9618, 0.5377, 0.6594], ["P", 0.3704, 0.8779, 0.8146], ["O", 0.7531, 0.1388, 0.3612], ["O", 0.9699, 0.1986, 0.3295], ["O", 0.4434, 0.799, 0.2796], ["B", 0.1996, 0.6596, 0.4347], ["O", 0.5321, 0.8404, 0.9132], ["B", 0.0538, 0.6182, 0.6239], ["O", 0.5381, 0.7681, 0.7493], ["O", 0.4819, 0.3689, 0.6896], ["B", 0.4077, 0.7379, 0.7366], ["B", 0.2515, 0.1785, 0.6164], ["O", 0.1084, 0.704, 0.4418], ["B", 0.8372, 0.2044, 0.7173], ["O", 0.9995, 0.2977, 0.4944], ["B", 0.5858, 0.0639, 0.4854], ["O", 0.3617, 0.2154, 0.477], ["O", 0.8942, 0.8592, 0.6651], ["O", 0.1183, 0.8346, 0.2708], ["O", 0.2084, 0.4171, 0.7404], ["O", 0.3291, 0.7417, 0.4147], ["B", 0.0233, 0.0232, 0.5658], ["O", 0.4625, 0.9553, 0.583], ["O", 0.745, 0.8654, 0.373], ["O", 0.1867, 0.4424, 0.6546], ["O", 0.2381, 0.3861, 0.3344], ["O", 0.2965, 0.5064, 0.5755], ["B", 0.2774, 0.3064, 0.3654], ["O", 0.0864, 0.1664, 0.733], ["P", 0.6362, 0.7026, 0.3682], ["B", 0.0781, 0.2249, 0.4967], ["O", 0.7032, 0.6576, 0.5108], ["B", 0.4295, 0.2243, 0.685], ["O", 0.8377, 0.8674, 0.4534], ["O", 0.8264, 0.1062, 0.6847], ["O", 0.0537, 0.9348, 0.7353], ["O", 0.7373, 0.4895, 0.6855], ["O", 0.6608, 0.8194, 0.8384], ["O", 0.2759, 0.769, 0.8525], ["P", 0.6312, 0.134, 0.3913], ["O", 0.9624, 0.2928, 0.7405], ["B", 0.8795, 0.5787, 0.6858], ["O", 0.8815, 0.0093, 0.8112], ["B", 0.2487, 0.9054, 0.2931], ["O", 0.2954, 0.5891, 0.8951], ["O", 0.8791, 0.6613, 0.4502], ["O", 0.1319, 0.2294, 0.2582], ["B", 0.3037, 0.276, 0.4499], ["B", 0.6963, 0.0239, 0.6583], ["O", 0.3132, 0.1518, 0.6564], ["H", 0.6686, 0.0047, 0.2427], ["H", 0.0695, 0.1347, 0.2446], ["H", 0.6607, 0.7762, 0.2169], ["H", 0.521, 0.7816, 0.2783], ["H", 0.383, 0.6715, 0.907], ["H", 0.1228, 0.0208, 0.8839], ["H", 0.0614, 0.4316, 0.8434], ["H", 0.2354, 0.4049, 0.9051]]}, "definitions": "The barrier for holes is the channel's valence edge less the insulator's, and that for electrons is the insulator's conduction edge less the channel's. By our own rule, the glass's valence edge passes over one filled level for every 20 anions, which in oxides usually puts it 0.2 to 0.7 eV under the highest, and with nitrogen can put it further. Its conduction edge passes over up to as many empty levels that are spread over fewer than ten atoms.", "run_times": ["r²SCAN and HSE06 on the channel in our DFT code, 2 runs (3 to 12 atoms): 22 to 28 s each on 16 vCPUs (AMD EPYC, Intel Xeon).", "melt, quench and vibrations of the glass with PET-MAD, 6 runs (124 atoms): 1,064 to 1,942 s each on 4 vCPUs (Intel Xeon).", "r²SCAN relaxation of the glass in our DFT code, 6 runs (124 atoms): 402 to 714 s each on 16 vCPUs (AMD EPYC).", "levels of the glass in our DFT code, once with HSE06 and twice with dielectric-dependent PBE0, 6 runs (124 atoms): 261 to 465 s each on 16 vCPUs (AMD EPYC, Intel Xeon).", "melt and quench of the film with PET-MAD, 16 runs (147 atoms): 931 to 3,254 s each on 4 vCPUs (AMD EPYC, Intel Xeon).", "relaxation of the sheet on the film with PET-MAD and D3, 16 runs (183 atoms): 341 to 824 s each on 4 vCPUs (AMD EPYC, Intel Xeon).", "r²SCAN+rVV10 relaxation of the stack in our DFT code, 16 runs (183 atoms): 63 to 159 s each on 16 vCPUs (AMD EPYC)."]}